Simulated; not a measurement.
{"formula": "Cu13Au2", "space_group": "P-1", "property": "orbital make-up of the electronic states", "method": {"name": "r²SCAN, with Löwdin's projections of the states", "program": "our DFT code", "known_error": "In our tests on 61 crystals, our DFT code and VASP agreed within 0.05 eV on a centre and 1 point on a share nine times in ten, but another choice of orbitals often changes a share by 10 to 60% of itself, and typically moves a centre by 0.1 eV, or by 0.3 for an early metal's d and 0.7 for a metal's p."}, "notes": ["Our DFT code projects the states on free atoms' orbitals, made orthogonal by Löwdin's method, and our own script averages over energy, so counts and shares are approximate.", "A shell's centre is the mean energy of the middle 80% of its filled states, over all its element's atoms, and its marks are the means around their 10% and 90% points. Its count includes its share of the bonds, so a formally empty shell has one too.", "Energies are from the Fermi level, and states are counted down to −12 eV. A shell may have gaps between its marks, so its centre is a mean and needn't be a level. Weight in a distant band can pull a mark far out, and the centre too.", "Densities of states are of both spins, and are converged to about 5%, except beside narrow peaks and in dips. Those at the Fermi level are averaged over about 0.1 eV, so beside a steep edge they take in its tail.", "These states are calculated without spin–orbit coupling, which would split Au 5d."], "caution": "Some of these results are doubtful; see the notes after them.", "structure": {"cell": {"a": 5.759, "b": 5.821, "c": 6.358, "alpha": 68.53, "beta": 69.02, "gamma": 83.86}, "sites": [["Cu", "1a", 0, 0, 0], ["Cu", "2i", 0.0708, 0.7482, 0.3941], ["Cu", "2i", 0.2037, 0.1917, 0.2038], ["Cu", "2i", 0.2704, 0.9405, 0.5987], ["Cu", "2i", 0.3434, 0.6743, 0.9998], ["Cu", "2i", 0.3933, 0.3931, 0.3923], ["Cu", "2i", 0.4742, 0.1263, 0.7977], ["Au", "2i", 0.1419, 0.4659, 0.7881]], "relaxed_in": "r²SCAN", "starting_structure": "a calculated one from the Alexandria database"}, "values": {"filled_shells": {"Cu 3d": {"electrons_per_atom": 9.8, "centre_eV": -2.87, "lower_mark_eV": -4.5, "upper_mark_eV": -1.7}, "Au 5d": {"electrons_per_atom": 9.7, "centre_eV": -5.25, "lower_mark_eV": -6.6, "upper_mark_eV": -2.3}}, "states_at_the_fermi_level_per_eV_per_atom": 0.28, "mean_states_per_eV_per_atom_in_ranges_from_the_fermi_level": {"−1.5 to 0 eV": 0.34, "−0.3 to 0 eV": 0.29, "0 to 0.3 eV": 0.26, "0 to 1.5 eV": 0.26}, "shares_at_the_fermi_level_percent": {"Cu 3d": 30, "Au 5d": 4, "the rest": 66}, "states_at_the_fermi_level_per_eV_per_atom_of_its_element": {"Cu 3d": 0.096, "Au 5d": 0.083}}, "ground_state": {"method": "r²SCAN", "program": "our DFT code", "energy_above_hull_meV_per_atom": 21, "magnetic_order": "none"}, "notes_on_the_results": {"notes": ["Within 1.5 eV of the Fermi level the density of states, per eV and atom and averaged over about 0.1 eV, is highest (0.82) at the lower end of that range. Within 1.5 eV of the Fermi level it is lowest (0.24) at +1.25 eV.", "The rest of the states lies in shells that aren't named, such as most elements' outer s, or in no orbital, as between the atoms. At the Fermi level it is so large that the named shells are a poor description. Most metals' empty p shells aren't projected on, so their neighbours' counts and shares take in part of that weight."]}, "run_times": {"this_property": ["Our DFT code, r²SCAN single point with density of states (15 atoms, 7×7×7 k-mesh, 12×12×12 k-mesh for the density of states): 4.7 min on 16 vCPUs (Intel Xeon)."]}}